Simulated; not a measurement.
{"formula": "Sc2Ir12Si7", "space_group": "P-6", "property": "electric field gradients and quadrupole couplings", "method": {"name": "r²SCAN", "program": "dft", "known_error": "These runs use's own PAW data, which differ from the ground state's."}, "notes": ["The gradients are for atoms at rest. Vzz is the tensor's principal value of largest size. A coupling is the size of eQVzz/h, for the isotope's tabulated quadrupole moment Q (Stone, IAEA, INDC(NDS)-0833, 2021). A site's number counts its element's sites in the structure's order.", "Spin–orbit coupling is left out, which can move the gradients at and beside Ir. In our tests it moved some heavy elements' by next to nothing, and Bi's in Bi₂Se₃ by over half."], "caution": "Some of these results are doubtful; see the notes after them.", "values": {"sites": {"Sc1": {"Vzz_1e21_V_per_m2": -0.52, "asymmetry": 0.0, "isotope": "45Sc", "quadrupole_coupling_size_MHz": 2.78, "highest_NQR_line_MHz": 0.595}, "Sc2": {"Vzz_1e21_V_per_m2": -1.56, "asymmetry": 0.0, "isotope": "45Sc", "quadrupole_coupling_size_MHz": 8.31, "highest_NQR_line_MHz": 1.78}, "Ir1": {"Vzz_1e21_V_per_m2": -14.6, "asymmetry": 0.37, "Vzz_axis": "at right angles to c (towards a neighbouring Si)", "isotope": "191Ir", "quadrupole_coupling_size_MHz": 288, "highest_NQR_line_MHz": 147}, "Ir2": {"Vzz_1e21_V_per_m2": -3.2, "asymmetry": 0.77, "Vzz_axis": "at right angles to c (towards a neighbouring Si)", "isotope": "191Ir", "quadrupole_coupling_size_MHz": 63.1, "highest_NQR_line_MHz": 34.5}, "Ir3": {"Vzz_1e21_V_per_m2": -12.5, "asymmetry": 0.2, "Vzz_axis": "at right angles to c (towards a neighbouring Si)", "isotope": "191Ir", "quadrupole_coupling_size_MHz": 246, "highest_NQR_line_MHz": 124}, "Ir4": {"Vzz_1e21_V_per_m2": -8.82, "asymmetry": 0.95, "Vzz_axis": "at right angles to c (towards a neighbouring Si)", "isotope": "191Ir", "quadrupole_coupling_size_MHz": 174, "highest_NQR_line_MHz": 99.1}, "Si1": {"Vzz_1e21_V_per_m2": 5.99, "asymmetry": 0.0}, "Si2": {"Vzz_1e21_V_per_m2": 2.01, "asymmetry": 0.85}, "Si3": {"Vzz_1e21_V_per_m2": -2.39, "asymmetry": 0.06}}}, "structure": {"cell": {"a": 9.644, "c": 3.806}, "sites": [["Sc", "1a", 0, 0, 0], ["Sc", "1d", "1/3", "2/3", 0.5], ["Ir", "3j", 0.1123, 0.4017, 0], ["Ir", "3j", 0.3947, 0.212, 0], ["Ir", "3k", 0.0487, 0.778, 0.5], ["Ir", "3k", 0.5273, 0.0829, 0.5], ["Si", "1e", "2/3", "1/3", 0], ["Si", "3j", 0.0751, 0.6241, 0], ["Si", "3k", 0.2577, 0.0412, 0.5]], "relaxed_in": "r²SCAN", "starting_structure": "a calculated one from the Alexandria database"}, "ground_state": {"method": "r²SCAN", "program": "dft", "energy_above_hull_meV_per_atom": 0, "magnetic_order": "none"}, "notes_on_the_results": {"notes": ["At Ir2, a coarser mesh of k-points changes the gradient by 6%.", "By Löwdin's projections in the DFT code, Ir1's d orbitals hold 8.10 electrons, and dxy + dx²−y² − (dxz + dyz)/2 − dz² is +0.06, with z along the axis of Vzz; Ir3's d orbitals hold 8.09 electrons, and dxy + dx²−y² − (dxz + dyz)/2 − dz² is +0.06, with z along the axis of Vzz; Ir4's d orbitals hold 8.07 electrons, and dxy + dx²−y² − (dxz + dyz)/2 − dz² is +0.04, with z along the axis of Vzz. These counts move charge from anions to cations, so they compare only between sites with like neighbours, and to about 0.03 electron. A positive imbalance makes Vzz more positive, but uneven p orbitals, which aren't counted, often outweigh it.", "The gradient at Ir1, Ir2, Ir3 and Ir4 is less sure than the known error says.", "At Sc1, Sc2, Si1, Si2 and Si3, a coarser mesh of k-points may change the gradient by up to a quarter, or by 0.04 × 10²¹ V/m² where it is small.", "Where the asymmetry is near 1, Vzz's sign and axis say little."]}, "run_times": {"this_property": ["r²SCAN single point with electric field gradients (21 atoms, 833 k-points): 2.2 min on 4 vCPUs (Intel Xeon).", "r²SCAN single point with electric field gradients on a coarser k-mesh as a check (21 atoms, 325 k-points): 2.6 min on 4 vCPUs (Intel Xeon).", "r²SCAN single point (21 atoms, 325 k-points): 30 s on 16 vCPUs (AMD EPYC).", "Together these used 27 vCPU-minutes."]}}